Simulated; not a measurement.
{"formula": "C15H13F", "space_group": "Cc", "property": "point defect", "of": {"defect": "O on F's site"}, "method": {"name": "DD-RSH-CAM supercell at one k-point, with the atoms held where r²SCAN+rVV10 left them after a search in PBEsol, and corrected for its size", "program": "VASP 6.6.1, with our DFT code for the band gap and the permittivities, our DFT code for the search for higher spins, and pydefect 0.10.1 for the correction", "known_error": "Four deep acceptors' levels were 0.4 to 1.2 eV deeper than measured."}, "notes": ["Charges from +1 to −1 were calculated, in a supercell of 116 atoms whose images lie 9.4 Å apart. There, at one mean-value k-point, away from Γ, VASP relaxed nine defect structures with PBEsol, and then, with r²SCAN+rVV10, the best at each charge that the defect held. A relaxation stops, often at its first step in the second functional, once it is predicted to gain under 4 meV more in the first or 8 meV in the second, and that gain is counted. One that runs out of steps may have up to 50 meV left. The size correction (after Kumagai and Oba) uses a static permittivity of 2.8 to 3.3 by axis.", "Only the nearest neighbours are listed, so longer bonds may be left out.", "In our tests on seven alkali halides, DD-RSH-CAM's gap was within 0.45 eV of the measured one in five, and 0.8 and 1.3 eV too wide in the two fluorides. So this gap may be too wide, and levels may lie nearer one edge or both than is given.", "The remaining notes are on the crystal's structure and ground state.", "In a crystal of molecules, the gap in r²SCAN+rVV10 was typically 35 to 45% narrower than by G₀W₀ in our tests."], "caution": "Some of these results are doubtful; see the notes after them.", "values": {"host_band_gap_eV": 5.83, "stable_charges": [1, 0, -1], "transition_levels": [{"charges": "+1/0", "above_valence_band_eV": 0.78, "below_conduction_band_eV": 5.05}, {"charges": "0/-1", "above_valence_band_eV": 3.5, "below_conduction_band_eV": 2.32}]}, "structure": {"cell": {"a": 7.68, "b": 17.236, "c": 8.01, "beta": 92.86}, "sites": [["C", "4a", 0, 0.0322, 0], ["C", "4a", 0.0069, 0.2703, 0.5576], ["C", "4a", 0.0523, 0.0901, 0.1128], ["C", "4a", 0.1819, 0.2661, 0.5575], ["C", "4a", 0.2371, 0.1378, 0.7001], ["C", "4a", 0.2416, 0.3942, 0.4235], ["C", "4a", 0.2718, 0.1904, 0.5732], ["C", "4a", 0.291, 0.3361, 0.5386], ["C", "4a", 0.3241, 0.0671, 0.7116], ["C", "4a", 0.3456, 0.4591, 0.4036], ["C", "4a", 0.3718, 0.291, 0.0524], ["C", "4a", 0.3987, 0.1708, 0.4608], ["C", "4a", 0.4499, 0.3443, 0.6307], ["C", "4a", 0.4456, 0.0472, 0.596], ["C", "4a", 0.4832, 0.0997, 0.4706], ["H", "4a", 0.0118, 0.5084, 0.1038], ["H", "4a", 0.0791, 0.4145, 0.8805], ["H", "4a", 0.0804, 0.0188, 0.4859], ["H", "4a", 0.1743, 0.0848, 0.1859], ["H", "4a", 0.1223, 0.3877, 0.3472], ["H", "4a", 0.1433, 0.1525, 0.792], ["H", "4a", 0.2793, 0.2795, 0.9469], ["H", "4a", 0.2969, 0.2904, 0.1651], ["H", "4a", 0.2977, 0.028, 0.813], ["H", "4a", 0.3077, 0.5024, 0.3105], ["H", "4a", 0.4306, 0.212, 0.3648], ["H", "4a", 0.4273, 0.3485, 0.0385], ["H", "4a", 0.4933, 0.2989, 0.717], ["F", "4a", 0.4316, 0.1583, 0.058]], "relaxed_in": "r²SCAN+rVV10", "starting_structure": "a measured one from the Crystallography Open Database"}, "ground_state": {"method": "r²SCAN+rVV10", "program": "our DFT code", "energy_above_hull_meV_per_atom": 170, "magnetic_order": "none"}, "notes_on_the_results": {"notes": ["VASP then ran DD-RSH-CAM on three of the defect's structures and on the perfect cell, with the atoms held. Those are the states that were stable in r²SCAN or might become so, and the hybrid hasn't tested any other charge. The valence-band top is the perfect cell's highest level, moved by r²SCAN's step from its k-point to the true top, and the gap of 5.8 eV is DD-RSH-CAM's by our DFT code. DD-RSH-CAM's share of exact exchange falls from 100% at short range to 34% at long range, which is the inverse of the crystal's electronic permittivity, and is half way between at 0.4 Å.", "The study in r²SCAN doesn't give +1 as a stable charge. In the hybrid, our test of the orbitals doesn't show the last carriers there to be the band's own. They may still lie largely on the host's atoms, so that charge is less sure.", "As the Fermi level rises through the gap, the defect's charge goes from +1 to 0, then −1. (+1/0) lies 0.78 eV above the valence-band top and 5.05 eV below the conduction-band bottom. (0/−1) lies 3.50 eV above the valence-band top and 2.32 eV below the conduction-band bottom.", "At a charge of −1, it has 1 C at 1.27 Å, where F had 1 C at 1.36 Å. At a charge of 0, with one unpaired electron and 39% of the atoms' spin on one C and one O, it has 1 C at 1.24 Å, where F had 1 C at 1.36 Å. At a charge of +1, it has 1 C at 1.22 Å, where F had 1 C at 1.36 Å.", "Where a closed shell's last filled and first empty orbitals lay close in energy and were at least partly localised, our DFT code relaxed it in r²SCAN+rVV10 both without spin and as a triplet. For the charge of +1, where they lay 0.06 eV apart, the triplet puts a hole into the valence band, and so isn't counted as a state of the defect; its total energy is 0.17 eV higher than the closed shell's. Our DFT code then ran DD-RSH-CAM on both spins, each held at its own structure in r²SCAN+rVV10. In DD-RSH-CAM the triplet at +1 is 0.40 eV higher than the closed shell. At the closed shell's structure instead, the triplet lies 0.54 eV higher than the closed shell. No state with opposed spins and no net moment was sought.", "At a charge of +1, DD-RSH-CAM leaves a force of 2.3 eV/Å, net of any in the perfect cell, on an atom, so that state might gain up to some tenths of an eV by relaxing.", "At a charge of +1 at least one starting structure didn't settle, or rearranged the whole cell, and is left out.", "The remaining notes are on the crystal's structure and ground state.", "Its volume ends 6% smaller than in the measured structure from which it began. The calculation leaves out thermal and zero-point expansion."]}, "run_times": {"this_property": ["Our DFT code, r²SCAN DFPT permittivity and Born charges with their ground state (58 atoms, 3×3×3 k-mesh, further k-points of its own for the field's response): 17 s on 16 vCPUs (AMD EPYC).", "Our DFT code, RPA@r²SCAN dielectric matrix at one q-point with its ground state (58 atoms, 1 k-point, 2,209 empty bands, 100 eV screening cutoff): 1.8 min on 16 vCPUs (Intel Xeon).", "Our DFT code, DD-RSH-CAM single point (58 atoms, 12 k-points): 4.5 min on 16 vCPUs (Intel Xeon).", "Our DFT code, DD-RSH-CAM's screened stand-in single point with band energies (58 atoms, 12 k-points, bands at 2 k-points): 2.6 min on 16 vCPUs (AMD EPYC).", "Our DFT code, r²SCAN single point, 2 runs (58 atoms): 8 s (3×3×3 k-mesh) and 33 s (90 k-points) on 16 vCPUs.", "Our DFT code, r²SCAN single point with band energies, 3 runs (58 atoms): from 10 s (36 k-points, bands at 4 k-points) to 32 s (3×3×3 k-mesh, bands at 65 k-points) on 16 vCPUs (AMD EPYC), summing to 56 s.", "Our DFT code, HSE06 single point with band energies (58 atoms, 12 k-points, bands at 2 k-points): 2.3 min on 16 vCPUs (AMD EPYC).", "Our DFT code, r²SCAN DFPT Γ-point phonons, permittivity and Born charges with their ground state (58 atoms, 3×3×3 k-mesh, further k-points of its own for the field's response): 3.0 min on 16 vCPUs (AMD EPYC).", "pydefect, finite-size charge corrections, 14 runs: 2 to 5 s each on 4 vCPUs, summing to 37 s.", "Our DFT code, r²SCAN+rVV10 relaxation of a supercell's atoms, to compare its spins, 2 runs (116 atoms, 1 k-point): 75 s (3 steps) and 4.6 min (spin-polarised, 5 steps) on 4 vCPUs (Intel Xeon).", "Our DFT code, DD-RSH-CAM single point of a supercell, to compare its spins, 3 runs (116 atoms, 1 k-point): from 5.8 min to 20 min (spin-polarised) on 4 vCPUs (Intel Xeon), summing to 32 min.", "Its runs, timed or not, include those on the perfect crystal, and the semilocal search for the defect's structures."]}}